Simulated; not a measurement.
{"formula": "YPt3Cu2", "space_group": "P6/mmm", "property": "orbital make-up of the electronic states", "method": {"name": "r²SCAN, with Löwdin's projections of the states", "program": "our DFT code", "known_error": "In our tests on 61 crystals, our DFT code and VASP agreed within 0.05 eV on a centre and 1 point on a share nine times in ten, but another choice of orbitals often changes a share by 10 to 60% of itself, and typically moves a centre by 0.1 eV, or by 0.3 for an early metal's d and 0.7 for a metal's p."}, "notes": ["Our DFT code projects the states on free atoms' orbitals, made orthogonal by Löwdin's method, and our own script averages over energy, so counts and shares are approximate.", "A shell's centre is the mean energy of the middle 80% of its filled states, over all its element's atoms, and its marks are the means around their 10% and 90% points. Its count includes its share of the bonds, so a formally empty shell has one too.", "Energies are from the Fermi level, and states are counted down to −12 eV, or −17 for Y 4d. A shell may have gaps between its marks, so its centre is a mean and needn't be a level. Weight in a distant band can pull a mark far out, and the centre too.", "Densities of states are of both spins, and are converged to about 5%, except beside narrow peaks and in dips. Those at the Fermi level are averaged over about 0.1 eV, so beside a steep edge they take in its tail.", "The rest of the states lies in shells that aren't named, such as most elements' outer s, or in no orbital, as between the atoms. Most metals' empty p shells aren't projected on, so their neighbours' counts and shares take in part of that weight.", "The d shell of Y is wide enough to take in part of the neighbours' states, so its weight in the filled states and at the Fermi level can be too high.", "These states are calculated without spin–orbit coupling, which would split Pt 5d."], "structure": {"cell": {"a": 5.348, "c": 4.05}, "sites": [["Y", "1a", 0, 0, 0], ["Pt", "3g", 0.5, 0, 0.5], ["Cu", "2c", "1/3", "2/3", 0]], "relaxed_in": "r²SCAN", "starting_structure": "a calculated one from the Open Quantum Materials Database"}, "values": {"filled_shells": {"Y 4d": {"electrons_per_atom": 1.9, "centre_eV": -3.25, "lower_mark_eV": -5.9, "upper_mark_eV": -0.7}, "Pt 5d": {"electrons_per_atom": 9.1, "centre_eV": -3.43, "lower_mark_eV": -5.6, "upper_mark_eV": -1.1}, "Cu 3d": {"electrons_per_atom": 9.7, "centre_eV": -2.87, "lower_mark_eV": -4.6, "upper_mark_eV": -1.5}}, "states_at_the_fermi_level_per_eV_per_atom": 0.49, "mean_states_per_eV_per_atom_in_ranges_from_the_fermi_level": {"−1.5 to 0 eV": 0.79, "−0.3 to 0 eV": 0.59, "0 to 0.3 eV": 0.49, "0 to 1.5 eV": 0.41}, "shares_at_the_fermi_level_percent": {"Pt 5d": 40, "Y 4d": 18, "Cu 3d": 9, "the rest": 33}, "states_at_the_fermi_level_per_eV_per_atom_of_its_element": {"Y 4d": 0.51, "Pt 5d": 0.39, "Cu 3d": 0.13}}, "ground_state": {"method": "r²SCAN", "program": "our DFT code", "energy_above_hull_meV_per_atom": 54, "magnetic_order": "none"}, "notes_on_the_results": {"notes": ["Within 1.5 eV of the Fermi level the density of states, per eV and atom and averaged over about 0.1 eV, is highest (1.19) at the lower end of that range. Within 1.5 eV of the Fermi level it is lowest (0.31) at +0.55 eV."]}, "run_times": {"this_property": ["Our DFT code, r²SCAN single point with density of states (6 atoms, 576 k-points, 3,136-point k-mesh for the density of states): 20 s on 4 vCPUs (AMD EPYC)."]}}